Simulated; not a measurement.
{"formula": "Ca2SiO4", "space_group": "I4/mmm", "property": "point defect", "of": {"defect": "interstitial Si"}, "method": {"name": "HSE06 supercell at one k-point, with the atoms held where r²SCAN left them after a search in PBEsol, and corrected for its size", "program": "VASP 6.6.1, with our DFT code for the band gap and the permittivities, and pydefect 0.10.1 for the correction"}, "notes": ["Charges from +4 to −4 were calculated, in a supercell of 63 atoms whose images lie 9.5 Å apart. There, at one mean-value k-point, away from Γ, VASP relaxed 30 defect structures with PBEsol, and then, with r²SCAN, the best at each charge that the defect held. A relaxation stops, often at its first step in the second functional, once it is predicted to gain under 4 meV more in the first or 8 meV in the second, and that gain is counted. One that runs out of steps may have up to 50 meV left. The size correction (after Kumagai and Oba) uses a static permittivity of 11.7 to 16.3 by axis.", "Each charge's spin was chosen at a k-point that splits degenerate levels, and in PBEsol unless another came close there, so a higher one may be the true one. Only its likeliest places were calculated, so a lower one may have been missed. Only the nearest neighbours are listed, so longer bonds may be left out.", "The remaining notes are on the crystal's structure and ground state.", "The gap in r²SCAN is typically 20 to 30% too narrow, by our tests."], "caution": "Some of these results are doubtful; see the notes after them.", "values": {"host_band_gap_eV": 6.13, "stable_charges": [4, 0, -1, -2], "transition_levels": [{"charges": "+4/0", "above_valence_band_eV": 3.58, "below_conduction_band_eV": 2.55}, {"charges": "0/-1", "above_valence_band_eV": 3.87, "below_conduction_band_eV": 2.26}, {"charges": "-1/-2", "above_valence_band_eV": 4.7, "below_conduction_band_eV": 1.43}]}, "structure": {"cell": {"a": 3.567, "c": 11.637}, "sites": [["Ca", "4e", 0, 0, 0.3538], ["Si", "2a", 0, 0, 0], ["O", "4c", 0, 0.5, 0], ["O", "4e", 0, 0, 0.1553]], "relaxed_in": "r²SCAN", "starting_structure": "a calculated one from the Materials Project"}, "ground_state": {"method": "r²SCAN", "program": "our DFT code", "energy_above_hull_meV_per_atom": 153, "magnetic_order": "none"}, "notes_on_the_results": {"notes": ["VASP then ran HSE06 on seven of the defect's structures and on the perfect cell, with the atoms held. Those are the states that were stable in r²SCAN or might become so, and the hybrid hasn't tested any other charge. The valence-band top is the perfect cell's highest level, moved by r²SCAN's step from its k-point to the true top, and the gap of 6.1 eV is HSE06's by our DFT code.", "As the Fermi level rises through the gap, the defect's charge goes from +4 to 0, then −1, then −2. (+4/0) lies 3.58 eV above the valence-band top and 2.55 eV below the conduction-band bottom. It takes more than one electron at once (negative U), and there the charge +3 lies 1.05 eV higher, +2 lies 0.16 eV higher and +1 lies 0.28 eV higher. (0/−1) lies 3.87 eV above the valence-band top and 2.26 eV below the conduction-band bottom. (−1/−2) lies 4.70 eV above the valence-band top and 1.43 eV below the conduction-band bottom.", "Counting from the valence-band top, the study from r²SCAN's energies, in the same gap, has (+4/0) at 3.55 eV; (0/−1) at 3.79 eV; (−1/−2) at 4.73 eV.", "At a charge of 0, it has 1 O at 1.61 Å, and one O atom has moved 1.5 Å away from it. At a charge of +4, it has 4 O at 1.63 Å. At a charge of −1, with one unpaired electron and 59% of the atoms' spin on one Si and one O, it has 1 O at 1.64 Å, and one O atom has moved 1.6 Å away from it. At a charge of −2, it has 1 O at 1.70 Å, and one O atom has moved 1.8 Å away from it.", "HSE06 often makes so wide a gap too narrow, by a few tenths of an eV or, in the widest, by over 2 eV, so levels may lie further from one edge or both than is given, and one just inside the true gap may be missed.", "The remaining notes are on the crystal's structure and ground state.", "The crystal lies 153 meV per atom above another structure of this formula, a measured one (COD 9014595) in space group Pnma."], "on_the_method": {"known_error": "This sort of defect wasn't checked systematically, but donors' levels deeper than 0.1 eV were 0.3 eV from measured ones on average, and anion vacancies' 0.5 eV."}}, "run_times": {"this_property": ["Our DFT code, r²SCAN single point (7 atoms, 147 k-points): 5 s on 4 vCPUs (AMD EPYC).", "Our DFT code, HSE06 single point with band energies (7 atoms, 64 k-points, bands at 2 k-points): 86 s on 16 vCPUs (AMD EPYC).", "Our DFT code, r²SCAN single point with band energies (7 atoms, 243 k-points, bands at 4 k-points): 5 s on 4 vCPUs (AMD EPYC).", "Our DFT code, r²SCAN DFPT Γ-point phonons, permittivity and Born charges with their ground state (7 atoms, 147 k-points, further k-points of its own for the field's response): 17 s on 4 vCPUs (AMD EPYC).", "pydefect, finite-size charge corrections, 40 runs: 1 to 3 s each on 4 vCPUs, summing to 83 s.", "Its runs, timed or not, include those on the perfect crystal, and the semilocal search for the defect's structures."]}}